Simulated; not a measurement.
{"film": "amorphous In–Ga–Zn oxide (In:Ga:Zn = 2:1:1)", "defect": "two H in an oxygen vacancy", "method": "Plane-wave PAW DFT in VASP 6.6.1, with the potentials In_d, Ga_d_GW, Zn, O and H, at 450 eV, in a periodic amorphous cell of about 72 metal atoms, made self-consistent at the one k-point (¼, ¼, ¼). Each run begins with a rough one in PBEsol, which in a charged cell gives a BRMIX warning, as it starts from neutral atoms. Every run is a single point at a structure that r²SCAN relaxed in our DFT code, in a cell that a learned potential had quenched. A defect's structure is a minimum from a search about one site. It needn't be the lowest there, nor its charge the stable one. The cell has one defect for about 100 O, and a uniform background cancels any charge. Its O are matched to the perfect film's by the least movement, which also names any vacant site, and a distance from the defect is from the nearest of that site and its H. r²SCAN and LAK are meta-GGAs, and HSE06 is a screened hybrid. A quadrupole coupling, as NMR sees it, is C_Q = eQV_zz/h, where V_zz is the largest principal value in size of the electric field gradient at the nucleus, with the atoms at rest and no spin. η is that tensor's asymmetry, from 0 to 1, and near 1 the sign of C_Q means little. Q is 2.85783 for ²H, −25.58 for ¹⁷O, 772 for ¹¹⁵In, 107 for ⁷¹Ga and 122 for ⁶⁷Zn, in mb (Pyykkö, Mol. Phys. 116, 1328, 2018), the last good to 8%. The cores are frozen, so their polarisation is left out. The atoms described are any H, any hydroxyl's O, the nearest metal to any H on metal and, where electrons are trapped, the nearby metal or pair of metals whose spheres gain most s electrons in r²SCAN. Beside an H, those must also match the metals that hold the electrons in our DFT code. If that leaves no O or no metal, the most changed one is added, which is that within 4 Å whose 1s level the defect moves most, up or down. In, Ga and Zn count as bonded to O within 2.65, 2.35 and 2.5 Å, and to H within 2.45, 2.2 and 2.25, and H to O within 1.3.", "film's_making": "The film is modelled by 8 cubic, periodic and stoichiometric cells of 171 atoms, with no surface and no hydrogen of their own. A learned potential cooled each from a melt, at 10 K/ps from 1,900 to 700 K, at no pressure. r²SCAN relaxed the cells to zero pressure, though a cube keeps a shear stress of about 1 GPa, and aged them: it put a vacancy (neutral, and +2) or a proton at each O, or a hydride beside each metal atom, relaxed, undid that and relaxed again, and kept any form that was over 0.04 eV lower with no O–O or metal–metal bond. A wider search can still find lower ones. A sputtered or ALD film isn't made so, and its structure may differ.", "known_errors": "Against PySCF's r²SCAN with all electrons in 11 small molecules, the gradients at In, Ga and Zn were on average 10 to 12% too small with the usual potentials, and 2 to 4% with semicore ones, which free the next s and p shells. With either they were about 4% too small at O, and 3% too large at H. In four cells of amorphous InGaZnO₄, semicore potentials raised In's by 10%, Ga's by 9% and Zn's by 4%. No value here is corrected for that. In five defects' cells with the usual potentials, a cutoff of 600 eV or four k-points moved an element's in r²SCAN by under 1% on average. No larger cell was tried, and no second code has repeated a film.", "lab_check": "Against seven measured couplings of Zn, Ga and O in crystalline oxides and hydroxides, r²SCAN's median miss was 20%, which misses our bar of 15%, LAK's 20% and HSE06's 18%. r²SCAN's were 20 to 26% too small at three Ga, 43% at the one Zn, and up to 17% too large at three O. With semicore potentials, which we tried afterwards, its median miss was 18%. We found none at In or H, or in a film.", "series": "Quadrupole couplings: pairs of H in oxygen vacancies in amorphous In–Ga–Zn oxide (In:Ga:Zn = 2:1:1)", "cell": {"name": "cell 5, site 77", "atoms_with_no_defect": "In36 Ga18 Zn18 O99", "side_Å": 13.19, "film's_density_g/cm³": 6.1}, "charge": "0", "hydrogen_is": "two H on metals", "metals_about_the_vacant_site_in_the_perfect_film": "In2Zn2", "atoms_within_4_Å_of_the_defect_or_described_below,_by_their_numbers_in_this_cell,_xyz_in_Å": "the vacant site: 0.02 0.02 -0.30; H 170: 0.00 0.00 0.00; H 171: -0.29 -1.25 -2.11; In 26: 0.23 -2.05 -3.73; Zn 68: 1.44 -1.09 0.59; In 24: -0.06 1.45 1.41; In 13: -1.88 -0.53 -0.99; Zn 60: 0.50 0.74 -2.65; O 93: -1.42 0.86 -2.52; O 157: -1.65 -3.23 -2.75; O 111: 1.81 -0.42 -3.37; O 151: 1.73 0.29 2.09; O 124: 1.62 -2.54 -0.58; O 143: -1.13 2.58 -0.08; O 158: -1.57 0.29 2.39; O 96: 0.25 -2.00 2.20; O 119: 1.47 2.20 -1.96; O 130: -2.22 -2.22 0.16; Zn 71: -1.48 -3.86 -0.85; O 107: -0.34 -0.48 -5.19; Zn 57: -1.72 -1.78 2.05; O 84: 3.22 -0.33 -0.43; O 100: 1.93 -3.19 -3.44; Zn 69: -1.99 0.49 -4.40; In 5: 3.02 -1.92 -2.05; O 74: 1.58 2.89 0.72; O 83: -3.29 0.95 -0.23; In 25: 3.05 1.77 -0.46; O 135: -3.94 -1.10 -1.74; Ga 48: 1.19 -0.93 3.43; O 144: -3.00 -1.17 -4.74; In 1: -3.64 -2.59 -3.31; O 165: -0.59 -3.16 -5.40; In 3: 0.35 3.80 -1.05; In 10: -2.66 2.46 -1.68", "nuclei": [{"nucleus": "²H of atom 170", "is": "an H on metal", "neighbours_(and_how_many_O_each_metal_has)": "Zn at 1.90 Å (4 O), In at 2.02 Å (5 O), In at 2.19 Å (4 O); nearest O at 2.73 and 2.82 Å", "C_Q_MHz": {"r²SCAN": -0.026, "LAK": -0.027, "HSE06": -0.027}, "η": {"r²SCAN": 0.16, "LAK": 0.2, "HSE06": 0.14}}, {"nucleus": "²H of atom 171", "is": "an H on metal", "neighbours_(and_how_many_O_each_metal_has)": "In at 1.88 Å (5 O), In at 2.07 Å (4 O), Zn at 2.20 Å (3 O); nearest O at 2.42 and 2.49 Å", "C_Q_MHz": {"r²SCAN": 0.05, "LAK": 0.052, "HSE06": 0.051}, "η": {"r²SCAN": 0.19, "LAK": 0.19, "HSE06": 0.2}}, {"nucleus": "¹⁷O of atom 157", "is": "the most changed O within 4 Å", "neighbours_(and_how_many_O_each_metal_has)": "Zn at 2.01 Å (4 O), In at 2.17 Å (5 O), In at 2.19 Å (5 O), In at 2.42 Å (5 O)", "from_the_defect_Å": 2.49, "in_the_perfect_film": "Zn at 2.12 Å (4 O), In at 2.20 Å (5 O), In at 2.27 Å (5 O), In at 2.37 Å (6 O)", "moved_from_there_Å": 0.88, "in_the_perfect_film_in_r²SCAN": {"C_Q_MHz": -3.16, "η": 0.19}, "C_Q_MHz": {"r²SCAN": 2.44, "LAK": 2.36, "HSE06": 2.51}, "η": {"r²SCAN": 0.83, "LAK": 0.86, "HSE06": 0.87}}, {"nucleus": "⁶⁷Zn of atom 68", "is": "the nearest metal to an H on metal", "neighbours": "O at 1.87, 2.06, 2.20 and 2.20 Å; H at 1.90 Å; nearest metal Ga at 2.85 Å", "from_the_defect_Å": 1.9, "in_the_perfect_film": "O at 1.88, 1.99, 2.06, 2.23 and 2.27 Å; nearest metal Ga at 2.85 Å", "moved_from_there_Å": 0.06, "in_the_perfect_film_in_r²SCAN": {"C_Q_MHz": -25.0, "η": 0.23}, "C_Q_MHz": {"r²SCAN": -31.7, "LAK": -32.0, "HSE06": -32.8}, "η": {"r²SCAN": 0.86, "LAK": 0.85, "HSE06": 0.81}}, {"nucleus": "¹¹⁵In of atom 26", "is": "the nearest metal to an H on metal", "neighbours": "O at 2.07, 2.16, 2.22, 2.31 and 2.42 Å; H at 1.88 Å; nearest metal Zn at 3.01 Å", "from_the_defect_Å": 1.88, "in_the_perfect_film": "O at 2.07, 2.16, 2.18, 2.19 and 2.20 Å; nearest metal Zn at 3.15 Å", "moved_from_there_Å": 0.1, "in_the_perfect_film_in_r²SCAN": {"C_Q_MHz": 170, "η": 0.87}, "C_Q_MHz": {"r²SCAN": 192, "LAK": 192, "HSE06": 203}, "η": {"r²SCAN": 0.42, "LAK": 0.42, "HSE06": 0.4}}], "other_atoms_within_4_Å": {"columns": "the atom (and its neighbours), its distance from the defect in Å, C_Q in MHz in the perfect film in r²SCAN, the same here in r²SCAN, LAK and HSE06, and η here in r²SCAN", "rows": ["In 24 (5 O and 1 H, was 6 O) 2.02 -135 -107 -105 -114 0.35", "In 13 (4 O and 2 H, was 6 O) 2.07 -225 293 291 312 0.96", "Zn 60 (3 O and 1 H, was 4 O) 2.20 17.3 53.5 54.5 53.8 0.17", "O 93 (In2Zn2) 2.43 0.94 -2.39 -2.31 -2.44 0.83", "O 111 (In2GaZn) 2.59 -3.98 -2.86 -2.71 -2.95 0.86", "O 151 (InGaZn2) 2.73 1.90 1.74 1.60 1.90 0.74", "O 124 (InGaZn) 2.76 3.66 4.34 4.05 4.54 0.46", "O 143 (In4) 2.82 1.71 2.27 2.17 2.32 0.59", "O 158 (In2Zn2) 2.87 1.62 -1.76 -1.66 -1.89 0.89", "O 96 (InGaZn2) 2.99 1.24 -1.18 -1.15 -1.23 0.54", "O 119 (In3Zn) 3.10 1.60 1.34 1.30 1.34 0.28", "O 130 (In2Zn2) 3.13 0.90 2.09 -1.96 -2.18 0.96", "Zn 71 (4 O) 3.14 -17.5 -15.5 -15.7 -16.1 0.18", "O 107 (In2Zn2) 3.18 -3.42 -3.70 -3.48 -3.87 0.42", "Zn 57 (4 O) 3.22 12.7 14.8 15.1 15.1 0.52", "O 84 (In2Zn2) 3.23 -4.35 -3.87 -3.62 -4.09 0.27", "O 100 (In3) 3.24 4.93 4.93 4.47 5.25 0.52", "Zn 69 (4 O) 3.34 18.4 -20.4 -20.7 -21.4 0.69", "In 5 (6 O) 3.37 209 194 191 204 0.81", "O 74 (In3Ga) 3.38 -3.43 -3.62 -3.46 -3.71 0.11", "O 83 (In3) 3.43 3.79 4.18 4.00 4.37 0.29", "In 25 (5 O) 3.50 -156 -163 -160 -174 0.93", "O 135 (In3Ga) 3.67 3.71 3.26 3.19 3.29 0.15", "Ga 48 (4 O) 3.75 -18.2 -19.4 -19.5 -20.2 0.88", "O 144 (In2Zn2) 3.78 -2.63 -2.82 -2.71 -2.93 0.39", "In 1 (5 O) 3.81 236 184 181 192 0.90", "O 165 (In2GaZn) 3.82 1.63 1.83 1.74 1.86 0.41", "In 3 (6 O) 3.87 -242 237 237 249 0.78", "In 10 (6 O) 3.87 -85 -84 -83 -90 0.21"]}, "run_times": ["r²SCAN ground state, with core levels and field gradients, in VASP, 2 runs (171 to 172 atoms): 641 to 950 s each on 16 vCPUs (AMD EPYC, Intel Xeon).", "LAK ground state, with core levels and field gradients, in VASP (172 atoms): 982 s on 16 vCPUs (AMD EPYC).", "HSE06 ground state, with core levels and field gradients, in VASP (172 atoms): 3,075 s on 16 vCPUs (AMD EPYC)."]}